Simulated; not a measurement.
{"formula": "Zr2Mo3Si4", "space_group": "P2_1/c", "property": "plasma frequency and Fermi velocity", "method": {"name": "r²SCAN", "program": "The DFT code and BoltzTraP2 26.3.1", "known_error": "In our tests on 28 metals, its plasma frequencies missed the measured ones by 13% in the median and were mostly too high, most of all in the magnets Fe and FeSn, at 1.7 and 2.6 times the measured."}, "notes": ["BoltzTraP2 interpolated the bands from 1526 irreducible k-points. The sums over the Fermi surface are at 300 K, without spin–orbit coupling. The plasma frequency is Drude's, unscreened. All electrons are taken to have one mean free path λ, which isn't calculated. Correlations that make electrons heavier are left out."], "caution": "The crystal's structure or ground state is in some doubt; see the notes after the results.", "structure": {"cell": {"a": 6.7, "b": 6.739, "c": 6.594, "beta": 109.19}, "sites": [["Zr", "4e", 0.3063, 0.1699, 0.4351], ["Mo", "2a", 0, 0, 0], ["Mo", "4e", 0.2563, 0.6636, 0.2503], ["Si", "4e", 0.0021, 0.6307, 0.8702], ["Si", "4e", 0.4162, 0.5428, 0.6381]], "relaxed_in": "r²SCAN", "starting_structure": "a calculated one from the Alexandria database"}, "values": {"plasma_frequency_eV": 2.8, "rms_fermi_velocity_1e5_m_per_s": 2.73, "resistivity_times_mean_free_path_1e-16_ohm_m2": 18.5, "lowest_plasma_frequency_eV": 2.61, "highest_plasma_frequency_eV": 2.9, "resistivity_times_mean_free_path_along_best_axis_1e-16_ohm_m2": 16.8, "resistivity_times_mean_free_path_along_worst_axis_1e-16_ohm_m2": 21.3}, "ground_state": {"method": "r²SCAN", "program": "dft", "energy_above_hull_meV_per_atom": 9, "magnetic_order": "none"}, "notes_on_the_results": {"notes": ["The plasma frequency is 2.90 eV at 10° from c, 2.88 along b and 2.61 at 10° from the normal to the bc plane, with a root mean square of 2.80. On their own k-mesh, these sums have 0.63 states per eV and atom at the Fermi level.", "The resistivity times λ is 16.8 × 10⁻¹⁶ Ω m² along b, 17.8 at 17° from c and 21.3 at 17° from the normal to the bc plane, with a harmonic mean of 18.5.", "The remaining notes are on the crystal's structure and ground state.", "The crystal lies 9 meV per atom above another structure of this formula, one built by analogy with a form of Lu₂Mo₃Si₄, in space group Pnma."]}, "run_times": {"this_property": ["r²SCAN single point with band energies, 8 runs (18 atoms, 150 k-points): from 14 s (bands at 87 k-points) to 47 s (bands at 568 k-points) on 16 vCPUs, summing to 4.0 min.", "BoltzTraP2, band interpolation and Boltzmann transport, 4 runs (18 atoms, 9 bands): from 3 s (87 irreducible k-points) to 9 s (1,526 irreducible k-points) on 4 vCPUs (AMD EPYC), summing to 19 s.", "Together these used 66 vCPU-minutes."]}}